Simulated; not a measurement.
{"formula": "FeN2Se2", "space_group": "C2/m", "property": "magnetic moments under pressure", "method": {"name": "r²SCAN+rVV10, from cells of slightly less and more volume with the shape and atoms relaxed, at 0 K", "program": "dft", "known_error": "In our tests of r²SCAN on three strongly magnetic metals, the net moment's fall with pressure was within 12% of the measured one in two of them, but three times too small in YFe₂, and in 29 crystals whose d ln m/d ln V was 1 or more, another meta-GGA found no magnetic order in half, and typically differed by a factor of two in the rest."}, "notes": ["Its molecules, chains or layers are only weakly bound to one another, so the modulus, and any slope per GPa, is rough.", "The remaining notes are on the crystal's structure and ground state.", "r²SCAN+rVV10 can give a metal moments that are too large, or that the real one lacks, and can choose the wrong order."], "caution": "Some of these results are doubtful; see the notes after them.", "structure": {"cell": {"a": 6.001, "b": 3.35, "c": 9.908, "beta": 95.04}, "sites": [["Fe", "2a", 0, 0, 0], ["N", "4i", -0.038, 0, 0.5482], ["Se", "4i", 0.3094, 0, 0.8588]], "relaxed_in": "r²SCAN+rVV10", "starting_structure": "a calculated one from the Alexandria database"}, "values": {"log_moment_slope_with_log_volume": 0.41, "hydrostatic_bulk_modulus_GPa": 13.4}, "ground_state": {"method": "r²SCAN+rVV10", "program": "dft", "energy_above_hull_meV_per_atom": 75, "magnetic_order": "ferromagnetic", "kind_of_order_is_decided_in_this_method": false}, "notes_on_the_results": {"notes": ["With 2% less and more volume (steps of 0.02 in ln V), and the shape and atoms relaxed, in the same magnetic order, the pressure changes by +0.29 and −0.24 GPa, which is a bulk modulus of 13.4 GPa. Each 1% of volume changes a by 0.15%, b by 0.11% and c by 0.73%, and the angles too.", "The integral of the spin density's size, which is 0.43 μB per atom, changes by −0.83% when squeezed and by +0.80% when stretched, so d ln m/d ln V is 0.41. The net moment changes by −0.009 and +0.008 μB per formula unit.", "Its elastic constants didn't settle whether the structure is mechanically stable, and these results are for it with its symmetry kept.", "The remaining notes are on the crystal's structure and ground state.", "The magnetic order is undecided, since the lowest states are too close to rank with confidence."]}, "run_times": {"this_property": ["r²SCAN+rVV10 relaxation in a fixed cell, 9 runs (5 atoms, 900 k-points, spin-polarised): from 16 s (4 steps) to 80 s (6 steps) on 16 vCPUs, summing to 5.8 min."]}}